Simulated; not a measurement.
{"title": "Infrared bands before and after a step. First ligand exchange, on hydroxylated MgO(111), with 13.1 bridging OH per nm²: SiMe₃(NMe₂) binds at O–H and loses NMe₂ as HNMe₂", "sort": "first ligand exchange", "process": "Steps of this sort occur in an inhibitor's adsorption for area-selective deposition. These molecules and this surface are one of many combinations that were calculated for comparison, and need not be a working process.", "equation": "O–H* + SiMe₃(NMe₂) → O–SiMe₃* + HNMe₂", "notation": "A star marks what is bound to the surface. Me is methyl and NMe₂ is dimethylamido.", "surface": "hydroxylated MgO(111), with 13.1 bridging OH per nm²", "molecules": ["SiMe₃(NMe₂), (dimethylamino)trimethylsilane (DMATMS)", "HNMe₂, dimethylamine"], "series": [{"series": "on several surfaces: SiMe₃(NMe₂) binds at X–H and loses NMe₂ as HNMe₂", "what_changes": "the surface", "here": "hydroxylated MgO(111), with 13.1 bridging OH per nm²"}], "method": {"structures": "The slab was cut from the bulk crystal, with 3 layers of Mg, of which the lowest is held. Both its outer planes are of OH. The cell has r²SCAN+rVV10's own lattice constants. A learned potential (or in a few steps a rule) proposed the step's product, and r²SCAN+rVV10 in our DFT code relaxed it and the surface before the step. Lower forms may exist. The periodic cell is 10.28 by 10.28 Å at 120°, with about 10 Å of vacuum along z. For this record each method relaxed all but the 36 held atoms again, in that same cell, by our quasi-Newton optimiser on VASP's forces, to 0.015 eV/Å unless a doubt says otherwise.", "dft": "Plane-wave PAW DFT in VASP 6.6.1, with a cutoff of 520 eV, the Γ point alone, Gaussian smearing of 0.01 eV, a dipole correction, and no spin unless a note says so. A value is r²SCAN+rVV10's unless it names another method.", "vibrations": "Each method's force constants are from central differences of its forces, at ±0.03 Å, or ±0.015 Å for an H on C, N, O, F or another H. Only the atoms whose positions are listed move: the added and the reacting groups, some other groups whose bond to H the step stretches, shortens or turns, and some of the atoms that hold them. The others are held in place, and atoms that a translation of the slab relates share their constants.", "bands": "A band gathers nearby modes with one assignment, and gives their summed intensity and their mean wavenumber, weighted by the intensities of r²SCAN+rVV10's modes. Another method's modes, and those with every moving H replaced by D, are matched by overlap, and left out where that is poor. Modes under 300 cm⁻¹ aren't given, nor the slab's own, nor most that are dark because like groups move out of phase. A band's coupling is the kinetic energy that the held neighbours would have as free masses, as a share of its own. It's stated from 4%, where the band is less sure, and the band is left out from 8%, or from 30% for a ligand's own motion. Some that are given still lie among the slab's own phonons, and would mix with them.", "assignments": "Our code makes the assignments, by each bond's share of the potential energy and the bends' kinetic energies. Shares are rough for bends, and for bonds in a ring or a bridge, so a name with a share under half is unsure too. “On” lists a group's bonded neighbours, and a dash says nothing of a bond's order. Symmetric and antisymmetric compare a bridge's bonds to like atoms, and otherwise the like bonds of the atom that is named first. A skeletal bend changes the directions of the named atom's bonds to heavy atoms. Its share is scaled down above 1100 cm⁻¹, where such motion is mostly recoil. A group is called hydrogen-bonded if its H points towards a C, N, O or F within 2.2 Å, and weakly so within 2.6 Å. Those limits are 2.3 and 2.9 Å for a heavier chalcogen or halogen, and 1.8 and 2.05 Å for a hydride. A force constant is the Cartesian one between the bond's two atoms, along the bond, and not a valence one.", "intensities": "An intensity is the usual double-harmonic one, per mole of cells, for only the named directions of the field. The normal one is from the slope of the whole cell's dipole, so it includes the slab's screening, and is that for a field in the vacuum. That slope is found from the forces in fields of ±0.1 V/Å in PBEsol, and otherwise from the displacements. The in-plane one sums both directions, from PBEsol's Born charges by perturbation theory, with no dipole correction. These are rough on so few k-points, and what their sum misses zero by is taken off the slab's own heavy atoms. ", "anharmonicity": "“With anharmonicity” is an estimate for stretches of H, which takes each bond as a Morse oscillator whose exponent is from DFT's forces at ±0.06 Å, with one exponent for all of a carbon's H. It's rough for hydrogen-bonded groups."}, "known_errors": ["Against 27 measured bands of groups on oxides and nitrides, mostly as powders or films, r²SCAN+rVV10's wavenumbers (with anharmonicity for stretches of H, and otherwise harmonic) are a median 1.5% off, or 27 cm⁻¹, with 11 too high. 25 are within 6%, and the worst is 9% off. Of 24 differences of 20 cm⁻¹ or more between like bands, 19 have the right sign, and their median error is 60%. 2 more measured bands couldn't be matched with a calculated one. 1 hadn't finished, and couldn't turn the verdict. That missed our marks, which were a median of 2.5%, nine in ten within 6%, four signs in five, and differences to 50%.", "Intensities weren't checked on surfaces. In 21 measured bands of 8 small gases, r²SCAN+rVV10's are a median 18% off, and lie between 0.7 and 1.6 times the measured ones, which are themselves unsure by 10 to 20%.", "The former's intensities of over 10 km/mol changed by a median of under 1% (at most 87%).", "The former's intensities of over 10 km/mol changed by a median 3% (at most 25%).", "Wavenumbers are unscaled, and are for this one structure at rest, with its periodic images moving in phase. Overtones, Fermi resonances, line widths, temperature, other conformers and sites, and coupling to groups that are held are all left out."], "before_the_step": {"moving_atoms": "H₄O₄", "modes_given": "4 of 24", "bands": [{"assignment": "O–H stretch of OH on three Mg", "at": "O88 O91 O92 O94", "modes": 4, "harmonic_per_cm": {"r²SCAN+rVV10": 3901, "rev-vdW-DF2": 3777, "PBEsol": 3821}, "with_anharmonicity_per_cm": 3713, "harmonic_with_D_per_cm": 2841, "in_plane_intensity_km_per_mol": {"PBEsol": 0.0}, "bond_Å": {"r²SCAN+rVV10": 0.954, "rev-vdW-DF2": 0.964, "PBEsol": 0.963}, "force_constant_eV_per_Å2": 52.6}], "strongest_left_out_for_their_coupling": ["bend of OH on three Mg", "symmetric Mg–O stretch of OH on three Mg", "Mg–O stretch of OH on three Mg", "antisymmetric Mg–O stretch of OH on three Mg"], "agreement": "rev-vdW-DF2's wavenumbers lie a mean 3.2% below r²SCAN+rVV10's. PBEsol's wavenumbers lie a mean 2.1% below r²SCAN+rVV10's.", "positions_Å": "O88 0.86 4.45 12.68; O91 3.42 5.93 12.68; O92 3.42 8.90 12.68; O94 5.99 4.45 12.68; H100 0.85 4.45 13.64; H103 3.42 5.93 13.64; H104 3.42 8.89 13.64; H106 5.99 4.44 13.64"}, "after_the_step": {"moving_atoms": "Mg₃SiC₃H₁₂O₄", "modes_given": "33 of 69", "bands": [{"assignment": "O–H stretch of weakly hydrogen-bonded OH on three Mg", "at": "O88 O92 O94", "modes": 3, "harmonic_per_cm": {"r²SCAN+rVV10": 3940, "rev-vdW-DF2": 3814, "PBEsol": 3814}, "with_anharmonicity_per_cm": 3752, "harmonic_with_D_per_cm": 2867, "bond_Å": {"r²SCAN+rVV10": 0.952, "rev-vdW-DF2": 0.962, "PBEsol": 0.963}, "force_constant_eV_per_Å2": 53.0, "hydrogen_bond": "2.24 Å from H to C"}, {"assignment": "antisymmetric C–H stretch of CH₃ on Si", "at": "C110 C114 C118", "modes": 6, "harmonic_per_cm": {"r²SCAN+rVV10": 3075, "rev-vdW-DF2": 2989, "PBEsol": 3017}, "range_per_cm": [3068, 3080], "with_anharmonicity_per_cm": 2946, "harmonic_with_D_per_cm": 2275, "normal_intensity_km_per_mol": {"r²SCAN+rVV10": 40, "rev-vdW-DF2": 38, "PBEsol": 26}, "in_plane_intensity_km_per_mol": {"PBEsol": 120}, "bond_Å": {"r²SCAN+rVV10": 1.096, "rev-vdW-DF2": 1.104, "PBEsol": 1.105}, "force_constant_eV_per_Å2": 29.6}, {"assignment": "symmetric C–H stretch of CH₃ on Si", "at": "C110 C114 C118", "modes": 3, "harmonic_per_cm": {"r²SCAN+rVV10": 2992, "rev-vdW-DF2": 2913, "PBEsol": 2930}, "range_per_cm": [2992, 2996], "with_anharmonicity_per_cm": 2863, "harmonic_with_D_per_cm": 2150, "normal_intensity_km_per_mol": {"r²SCAN+rVV10": 3.2, "rev-vdW-DF2": 2.3, "PBEsol": 2.2}, "in_plane_intensity_km_per_mol": {"PBEsol": 55}, "bond_Å": {"r²SCAN+rVV10": 1.096, "rev-vdW-DF2": 1.104, "PBEsol": 1.105}, "force_constant_eV_per_Å2": 29.6}, {"assignment": "antisymmetric deformation of CH₃ on Si", "at": "C110 C114 C118", "modes": 6, "harmonic_per_cm": {"r²SCAN+rVV10": 1477, "rev-vdW-DF2": 1435, "PBEsol": 1410}, "range_per_cm": [1443, 1485], "harmonic_with_D_per_cm": 1066, "normal_intensity_km_per_mol": {"r²SCAN+rVV10": 6.4, "rev-vdW-DF2": 6.1, "PBEsol": 8.0}, "in_plane_intensity_km_per_mol": {"PBEsol": 4.7}}, {"assignment": "umbrella of CH₃ on Si", "at": "C110 C114 C118", "modes": 3, "harmonic_per_cm": {"r²SCAN+rVV10": 1248, "rev-vdW-DF2": 1220, "PBEsol": 1189}, "range_per_cm": [1245, 1260], "by_field_per_cm": {"normal": 1260, "in_plane": 1245}, "harmonic_with_D_per_cm": 992, "normal_intensity_km_per_mol": {"r²SCAN+rVV10": 29, "rev-vdW-DF2": 25, "PBEsol": 31}, "in_plane_intensity_km_per_mol": {"PBEsol": 100}}, {"assignment": "Si–O stretch of O on three Mg and Si", "at": "O91", "share_percent": 73, "mixed_with": "symmetric Mg–O stretch of O on three Mg and Si (22%)", "modes": 1, "harmonic_per_cm": {"r²SCAN+rVV10": 972, "rev-vdW-DF2": 938, "PBEsol": 948}, "harmonic_with_D_per_cm": 945, "in_plane_intensity_km_per_mol": {"PBEsol": 0.0}, "bond_Å": {"r²SCAN+rVV10": 1.621, "rev-vdW-DF2": 1.635, "PBEsol": 1.63}, "force_constant_eV_per_Å2": 28.1}, {"assignment": "rock of CH₃ on Si", "at": "C110 C114 C118", "share_percent": 76, "modes": 3, "harmonic_per_cm": {"r²SCAN+rVV10": 835, "rev-vdW-DF2": 817, "PBEsol": 803}, "range_per_cm": [826, 835], "harmonic_with_D_per_cm": 709, "normal_intensity_km_per_mol": {"r²SCAN+rVV10": 0.6, "rev-vdW-DF2": 2.3, "PBEsol": 0.2}, "in_plane_intensity_km_per_mol": {"PBEsol": 250}}, {"assignment": "rock of CH₃ on Si", "at": "C110 C114 C118", "share_percent": 70, "modes": 2, "harmonic_per_cm": {"r²SCAN+rVV10": 763, "rev-vdW-DF2": 748, "PBEsol": 731}, "harmonic_with_D_per_cm": 616, "normal_intensity_km_per_mol": {"r²SCAN+rVV10": 0.0, "rev-vdW-DF2": 0.0, "PBEsol": 0.0}}, {"assignment": "rock of CH₃ on Si", "at": "C110 C114 C118", "share_percent": 61, "mixed_with": "antisymmetric Si–C stretch of CH₃ on Si (36%)", "modes": 2, "harmonic_per_cm": {"r²SCAN+rVV10": 651, "rev-vdW-DF2": 640, "PBEsol": 626}, "normal_intensity_km_per_mol": {"r²SCAN+rVV10": 0.0, "rev-vdW-DF2": 0.0, "PBEsol": 0.1}}, {"assignment": "antisymmetric Si–C stretch of CH₃ on Si", "at": "C114", "share_percent": 71, "mixed_with": "rock of CH₃ on Si (25%)", "modes": 1, "harmonic_per_cm": {"r²SCAN+rVV10": 649, "rev-vdW-DF2": 634, "PBEsol": 632}, "harmonic_with_D_per_cm": 541, "normal_intensity_km_per_mol": {"r²SCAN+rVV10": 0.0, "rev-vdW-DF2": 0.0, "PBEsol": 0.0}, "bond_Å": {"r²SCAN+rVV10": 1.89, "rev-vdW-DF2": 1.902, "PBEsol": 1.895}, "force_constant_eV_per_Å2": 13.3}, {"assignment": "symmetric Si–C stretch of CH₃ on Si", "at": "C110 C114 C118", "modes": 1, "harmonic_per_cm": {"r²SCAN+rVV10": 617, "rev-vdW-DF2": 595, "PBEsol": 602}, "harmonic_with_D_per_cm": 553, "in_plane_intensity_km_per_mol": {"PBEsol": 0.0}, "bond_Å": {"r²SCAN+rVV10": 1.89, "rev-vdW-DF2": 1.902, "PBEsol": 1.895}, "force_constant_eV_per_Å2": 13.3}, {"assignment": "torsion of CH₃ on Si", "at": "C110 C114 C118", "share_percent": 58, "mixed_with": "motion of the slab's own bonds (17%)", "coupling_percent": 20, "modes": 2, "harmonic_per_cm": {"r²SCAN+rVV10": 311, "rev-vdW-DF2": 302, "PBEsol": 295}, "normal_intensity_km_per_mol": {"r²SCAN+rVV10": 0.0, "rev-vdW-DF2": 0.0, "PBEsol": 0.0}}], "strongest_left_out_for_their_coupling": ["bend of OH on three Mg", "antisymmetric Mg–O stretch of OH on three Mg", "Mg–O stretch of OH on three Mg", "antisymmetric Mg–O stretch of O on three Mg and Si", "skeletal bend at Si on three C and O"], "agreement": "rev-vdW-DF2's wavenumbers lie a mean 2.7% below r²SCAN+rVV10's, and it agrees on the order of 10 of 10 pairs of bands 20 to 200 cm⁻¹ apart. PBEsol's wavenumbers lie a mean 3.4% below r²SCAN+rVV10's, and it agrees on the order of 10 of 10 pairs of bands 20 to 200 cm⁻¹ apart."}, "difference_spectrum": {"about": "r²SCAN+rVV10's harmonic spectrum of the moving groups alone, after the step less before, for a field along the normal, with Gaussian lines 20 cm⁻¹ wide at half height. These are its largest peaks above 1040 cm⁻¹ that come from the bands given, each as the km/mol of one line of the same height. A band that only shifts makes a loss beside a gain, though one of the two can be too low or too weak to be listed. Gases aren't included. Nor are any groups that were held, whose intensities can change by as much or more, as an adsorbate screens or turns them.", "peaks": [{"per_cm": 3942, "mostly": "O–H stretch of weakly hydrogen-bonded OH on three Mg"}, {"per_cm": 3901, "mostly": "O–H stretch of OH on three Mg"}, {"per_cm": 3078, "gain": 37, "mostly": "antisymmetric C–H stretch of CH₃ on Si"}, {"per_cm": 2996, "gain": 3.2, "mostly": "symmetric C–H stretch of CH₃ on Si"}, {"per_cm": 1485, "gain": 6.4, "mostly": "antisymmetric deformation of CH₃ on Si"}, {"per_cm": 1260, "gain": 29, "mostly": "umbrella of CH₃ on Si"}], "held_groups": "By PBEsol's forces in fields of ±0.1 V/Å, and with each bond as a local mode, the held bonds' stretches' summed normal intensity goes from 18 to 16 km/mol for 8 O–H."}, "run_times": ["r²SCAN+rVV10 relaxation in VASP, after a rough warm-up in PBEsol, 2 runs (108 to 120 atoms): 1,248 to 1,281 s each on 16 vCPUs (AMD EPYC, Intel Xeon).", "r²SCAN+rVV10 force constants and dipole derivatives by finite differences in VASP, after a rough warm-up in PBEsol, 6 runs (108 to 120 atoms): 3,412 to 16,640 s each on 16 vCPUs (AMD EPYC).", "rev-vdW-DF2 relaxation in VASP, after a rough warm-up in PBEsol, 2 runs (108 to 120 atoms): 423 to 794 s each on 16 vCPUs (AMD EPYC).", "rev-vdW-DF2 force constants and dipole derivatives by finite differences in VASP, after a rough warm-up in PBEsol, 6 runs (108 to 120 atoms): 1,660 to 7,780 s each on 16 vCPUs (AMD EPYC, Intel Xeon).", "PBEsol relaxation in VASP, after a rough warm-up in PBEsol, 2 runs (108 to 120 atoms): 268 to 297 s each on 16 vCPUs (AMD EPYC).", "PBEsol force constants and dipole derivatives by finite differences in VASP, after a rough warm-up in PBEsol, 6 runs (108 to 120 atoms): 674 to 2,448 s each on 16 vCPUs (AMD EPYC, Intel Xeon).", "PBEsol Born charges by perturbation theory in VASP, after a rough warm-up in PBEsol, 2 runs (108 to 120 atoms): 989 to 3,756 s each on 16 vCPUs (AMD EPYC, Intel Xeon).", "PBEsol forces in two fields along the normal in VASP, after a rough warm-up in PBEsol, 2 runs (108 to 120 atoms): 319 to 341 s each on 16 vCPUs (AMD EPYC)."]}